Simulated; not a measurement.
{"formula": "AgCO2", "space_group": "P2_1/c", "property": "Seebeck coefficient against doping and temperature", "of": {"carriers": "electrons"}, "method": {"name": "Boltzmann equation at a constant relaxation time, on HSE06's bands with spin–orbit coupling, as our own script fitted them to its levels and r²SCAN's", "program": "The DFT code and BoltzTraP2 26.3.1", "known_error": "In our only tests with gaps over 1 eV in r²SCAN, on three oxides and TiCoSb, whose gaps reach 2.2 eV, it fell short of all 14 measured coefficients, typically by a third."}, "notes": ["BoltzTraP2 interpolated the bands from 404 k-points that symmetry leaves distinct, and misses further points near the edges by about 3 meV.", "Each mass is that of one parabolic band with as many electrons and the same conductivity or Seebeck coefficient.", "The values without an axis are for grains of all orientations side by side. In so low a symmetry the axes are the conductivity's principal ones, which are found anew at each doping and temperature.", "While one sign of carrier conducts, the coefficient depends on how the relaxation time changes with energy, and not on its length. The second set of values has scattering in proportion to the density of states, which in doped crystals missed measurements by more, nearly always falling short, and sometimes had the wrong sign.", "Doping only moves the Fermi level in the static crystal's bands, which is crude at 10²¹ per cm³. Phonon drag and polarons are left out, and whether the crystal can be so doped or so heated isn't calculated.", "The remaining notes are on the crystal's structure and ground state.", "r²SCAN puts Cu's and Ag's filled d levels too high, so such a compound's gap is typically 0.8 to 1.5 eV too narrow, and can close."], "caution": "Some of these results are doubtful; see the notes after them.", "values": {"net_doping_per_cm3": [1e+18, 1e+19, 1e+20, 1e+21], "seebeck_coefficient_microvolt_per_K": {"300 K": [-686, -488, -291, -106], "600 K": [-769, -570, -373, -184], "900 K": [-823, -625, -427, -235]}, "seebeck_coefficient_with_scattering_by_density_of_states_microvolt_per_K": {"300 K": [-643, -445, -248, -60], "600 K": [-721, -523, -325, -136], "900 K": [-783, -585, -387, -199]}, "seebeck_coefficient_by_axis_microvolt_per_K": {"best conducting": {"300 K": [-682, -484, -287, -102], "600 K": [-769, -570, -373, -186], "900 K": [-826, -628, -430, -239]}, "second": {"300 K": [-685, -487, -289, -100], "600 K": [-763, -565, -368, -186], "900 K": [-833, -635, -438, -249]}, "third": {"300 K": [-701, -502, -306, -127], "600 K": [-777, -579, -380, -175], "900 K": [-799, -601, -402, -200]}}, "conductivity_over_relaxation_time_1e18_per_ohm_m_s": {"300 K": [0.013, 0.13, 1.3, 10], "600 K": [0.0088, 0.088, 0.87, 7.6], "900 K": [0.0069, 0.069, 0.68, 6.3]}, "conductivity_over_relaxation_time_by_axis_1e18_per_ohm_m_s": {"best conducting": {"300 K": [0.02, 0.2, 2.0, 16], "600 K": [0.014, 0.14, 1.3, 12], "900 K": [0.011, 0.11, 1.1, 10]}, "second": {"300 K": [0.012, 0.12, 1.2, 9.5], "600 K": [0.0078, 0.077, 0.76, 6.7], "900 K": [0.0061, 0.061, 0.61, 5.8]}, "third": {"300 K": [0.0064, 0.064, 0.63, 5.7], "600 K": [0.005, 0.05, 0.5, 4.4], "900 K": [0.0038, 0.038, 0.37, 3.3]}}, "fermi_level_above_the_conduction_band_bottom_eV": {"300 K": [-0.15, -0.09, -0.03, 0.05], "600 K": [-0.36, -0.24, -0.12, 0.02], "900 K": [-0.59, -0.41, -0.23, -0.04]}, "conductivity_mass_in_electron_masses": {"300 K": [2.2, 2.2, 2.2, 2.7], "600 K": [3.2, 3.2, 3.2, 3.7], "900 K": [4.1, 4.1, 4.1, 4.4]}, "seebeck_mass_in_electron_masses": {"300 K": [4.5, 4.4, 4.4, 3.9], "600 K": [4.2, 4.2, 4.2, 4.2], "900 K": [4.3, 4.3, 4.3, 4.3]}, "highest_power_factor_over_relaxation_time_1e10_W_per_m_K2_s": {"300 K": 15, "600 K": 26, "900 K": 35}, "doping_at_that_power_factor_per_cm3": {"300 K": 4e+20, "600 K": 1e+21, "900 K": 1e+21}, "seebeck_coefficient_at_that_power_factor_microvolt_per_K": {"300 K": -176, "600 K": -184, "900 K": -235}, "gap_of_these_bands_eV": 3.98}, "structure": {"cell": {"a": 3.348, "b": 6.308, "c": 9.456, "beta": 103.18}, "sites": [["Ag", "4e", 0.1341, 0.0047, 0.1529], ["C", "4e", 0.4024, 0.6114, 0.0027], ["O", "4e", 0.1561, 0.6724, 0.8891], ["O", "4e", 0.497, 0.2119, 0.3801]], "relaxed_in": "r²SCAN", "starting_structure": "a measured one from the Crystallography Open Database"}, "ground_state": {"method": "r²SCAN", "program": "dft", "energy_above_hull_meV_per_atom": 186, "magnetic_order": "none"}, "notes_on_the_results": {"notes": ["The bands are r²SCAN's, corrected by a fit to HSE06's own levels at 51 k-points. Near the edges the fit misses a point that is left out of it by about 11 meV, on average.", "The bands have a gap of 3.98 eV, against a gap of 2.73 eV in r²SCAN with spin–orbit coupling.", "Within 0.3 eV of their bottom, the conduction bands have minima at a point near k = (0.09, 0.33, −0.24) (2 valleys) and at a point near k = (0.08, 0, −0.17) (2 valleys, 0.17 eV higher). Here k is in the reciprocal axes of the conventional cell. Near the conduction band's bottom the fit misses one of HSE06's own levels by 32 meV, so a valley there may be only the fit's, and the electrons' masses and coefficients may be well off. Valleys with a barrier of under 15 meV between them count as one.", "The highest power factor is sought among the dopings of 10¹⁷ to 10²¹ per cm³ that give the coefficient the carriers' own sign, and leave the Fermi level within 0.5 eV of the gap. At 600 and 900 K it is still rising at one of those limits."]}, "run_times": {"this_property": ["r²SCAN+SOC single point with band energies, 8 runs (16 atoms, 48 k-points): from 10 s (bands at 9 k-points) to 34 s (bands at 99 k-points) on 16 vCPUs (AMD EPYC), summing to 2.9 min.", "Gaussian-process model of a hybrid's correction to the bands, 4 runs: 2 s each on 4 vCPUs (AMD EPYC), summing to 8 s.", "HSE06+SOC single point with band energies, 3 runs (16 atoms, 20 k-points, light settings): from 80 s (bands at 12 k-points) to 89 s (bands at 18 k-points) on 16 vCPUs (AMD EPYC), summing to 4.2 min.", "BoltzTraP2, band interpolation and Boltzmann transport (16 atoms, 12 bands, 404 irreducible k-points): 7 s on 4 vCPUs (AMD EPYC).", "BoltzTraP2, band interpolation and search for valleys (16 atoms, 12 bands, 404 irreducible k-points): 4 s on 4 vCPUs (AMD EPYC).", "Together these used 1.9 vCPU-hours."]}}